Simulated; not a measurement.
{"formula": "Cu2CdSnTe3S", "space_group": "Cm", "property": "point defect", "of": {"defect": "Cd vacancy"}, "method": {"name": "DD-RSH-CAM supercell at one k-point, with the atoms held where r²SCAN+rVV10 left them after a search in PBEsol, and corrected for its size", "program": "VASP 6.6.1, with our DFT code for the band gap and the permittivities, our DFT code for the step to the valence-band top, and pydefect 0.10.1 for the correction", "known_error": "This sort of defect wasn't checked systematically, but donors' levels deeper than 0.1 eV were 0.4 eV from measured ones on average, and anion vacancies' 0.2 eV. Any check of this hybrid's levels against measurement, here or in the notes, used r²SCAN's step from the supercell's highest filled level to the valence-band top. None was repeated with the hybrid's own step, which is used here. That step is calculated in our DFT code, and is taken to be the same in VASP."}, "notes": ["Those differ slightly, which adds to the error of any difference between the runs, and can by itself fail a check.", "At a charge of 0 or above, the vacancy's holes can bond the anions around it in many ways. So further starting structures brought those anions together, or moved one towards the empty site. The most promising new structures, if any, were also relaxed in r²SCAN+rVV10, and count where it finds them clearly lower. A still lower one isn't ruled out.", "The remaining notes are on the crystal's structure and ground state.", "The ground state's two gaps alone don't show whether spin–orbit coupling has inverted the bands.", "r²SCAN+rVV10 puts Cu's and Ag's filled d levels too high, so such a compound's gap is typically 0.6 to 1.1 eV too narrow, and can close."], "caution": "Some of these results are doubtful; see the notes after them.", "values": {"host_band_gap_eV": 0.86, "stable_charges": [0, -1, -2], "further_charges_may_be_stable": true, "transition_levels": [{"charges": "0/-1", "above_valence_band_eV": null, "below_conduction_band_eV": null}, {"charges": "-1/-2", "above_valence_band_eV": null, "below_conduction_band_eV": null}]}, "structure": {"cell": {"a": 8.544, "b": 8.569, "c": 7.3, "beta": 125.2}, "sites": [["Cu", "4b", 0, 0.2241, 0], ["Cd", "2a", 0.4687, 0, 0.4588], ["Sn", "2a", 0.0053, 0, 0.4693], ["Te", "2a", 0.6062, 0, 0.1873], ["Te", "4b", 0.1336, 0.25, 0.763], ["S", "2a", 0.101, 0, 0.2046]], "relaxed_in": "r²SCAN+rVV10", "starting_structure": "a calculated one from the Open Quantum Materials Database"}, "ground_state": {"method": "r²SCAN+rVV10", "program": "our DFT code", "energy_above_hull_meV_per_atom": 32, "magnetic_order": "none"}, "notes_on_the_results": {"notes": ["Charges from +2 to −2 were calculated, in a supercell of 48 atoms whose images lie 11.3 Å apart. There, at one mean-value k-point, away from Γ, VASP relaxed 22 defect structures with PBEsol, and then, with r²SCAN+rVV10, the best at each charge that the defect held. A relaxation stops, often at its first step in the second functional, once it is predicted to gain under 4 meV more in the first or 8 meV in the second, and that gain is counted. One that runs out of steps may have up to 50 meV left. The size correction (after Kumagai and Oba) uses a static permittivity of 12.5 to 14.3 by axis, from our DFT code's perturbation theory with r²SCAN. That functional gives this crystal a direct gap of only 0.22 eV, so the permittivity is a rough one, from a coarse k-mesh that avoids the points of high symmetry.", "VASP then ran DD-RSH-CAM on three of the defect's structures and on the perfect cell, with the atoms held. Those are the states that were stable in r²SCAN or might become so, and the hybrid hasn't tested any other charge. The valence-band top is the perfect cell's highest level, moved by DD-RSH-CAM's own step from its k-point to the true top, and the gap of 0.9 eV is DD-RSH-CAM's by our DFT code. These values leave out spin–orbit coupling, which narrows the ground state's gap by 0.08 eV. The step from the perfect cell's highest filled level to the valence-band top is 0.27 eV, by two DD-RSH-CAM runs in our DFT code on r²SCAN+rVV10's structures: the perfect supercell at its one k-point, and the crystal's own cell on a k-mesh. Having only one k-point shifts that level, usually downwards through the exact exchange, and counting the step from it cancels that error. DD-RSH-CAM's share of exact exchange falls from 100% at short range to 8% at long range, which is the inverse of the crystal's electronic permittivity, and is half way between at 0.4 Å. In our tests DD-RSH-CAM gives Cu₂O its measured gap, but makes those of CuCl, CuBr and CuI 0.5 to 0.8 eV too wide.", "A carrier is widely spread in the hybrid. In so small a cell its exchange with itself and the size correction then make its level too deep, so that isn't settled. In our tests such acceptors came out 0.15 to 0.35 eV deeper than measured.", "As the Fermi level rises through the gap, the defect's charge goes from 0 to −1, then −2. (0/−1) isn't settled: at a charge of 0, a further hole may well be held like the one before it, but this method can't show by how much. (−1/−2) isn't settled, and came out 0.32 eV above the valence-band top and 0.54 eV below the conduction-band bottom. It isn't known whether the defect can turn positive.", "Counting from the valence-band top, the study from r²SCAN+rVV10's energies, in HSE06's gap of 0.7 eV, has (0/−1) shallow, about 0.033 eV from the valence-band top by a hydrogen-like model; (−1/−2) shallow, about 0.13 eV from the valence-band top by a hydrogen-like model.", "At a charge of −2, its nearest S (at first 2.57 Å away) moves about 0.1 Å inwards, and its 3 nearest Te (at first 2.82 Å away) move about 0.25 Å inwards. At a charge of −1, with one unpaired electron and 32% of the atoms' spin on two Te, its nearest S (at first 2.57 Å away) moves about 0.1 Å inwards, and its 3 nearest Te (at first 2.82 Å away) move about 0.25 Å inwards.", "At a charge of −1 a carrier has a wide orbital, which in so small a cell gains up to 0.13 eV too much by exchange with itself, so it may be bound that much less.", "These further numbers aren't settled. By DD-RSH-CAM's own states, at 0, −1 and −2, (0/−1) lies 0.57 eV inside the valence band. The energy of so spread a hole depends on the cell. At its one k-point, the perfect crystal's highest filled level lies 0.27 eV below the valence-band top, and the hole gains up to 0.13 eV by exchange with itself.", "Separate calculations, on this crystal or similar ones, suggest that, at a charge of 0, −1 or −2, the vacancy may have a lower structure than this search found, in which an atom of another element has left its own site for the empty one. So a level may be off by some tenths of an eV. The values and notes are for the structures that were found, which may persist behind a barrier that wasn't calculated."]}, "run_times": {"this_property": ["Our DFT code, r²SCAN DFPT permittivity and Born charges with their ground state (8 atoms, 180 k-points, 1,210-point k-mesh for the density and further k-points of its own for the field's response): 5.3 min on 16 vCPUs (AMD EPYC).", "Our DFT code, RPA@r²SCAN dielectric matrix at one q-point with its ground state (8 atoms, 4 k-points, 911 empty bands, 150 eV screening cutoff): 40 s on 16 vCPUs (AMD EPYC).", "Our DFT code, DD-RSH-CAM single point, 2 runs (8 atoms, 75 k-points): 2.2 to 2.6 min each on 16 vCPUs (AMD EPYC).", "Our DFT code, DD-RSH-CAM's screened stand-in single point with band energies, 2 runs (8 atoms, 75 k-points): 3.1 min (bands at 3 k-points) and 4.0 min (bands at 5 k-points) on 16 vCPUs (AMD EPYC).", "Our DFT code, r²SCAN single point, 2 runs (8 atoms): 8 s (45 k-points) and 16 s (180 k-points) on 4 vCPUs (AMD EPYC).", "Our DFT code, r²SCAN single point with band energies (8 atoms, 5×5×5 k-mesh, bands at 172 k-points): 20 s on 16 vCPUs (AMD EPYC).", "Our DFT code, r²SCAN single point with band energies, 2 runs (8 atoms, 5×5×5 k-mesh): 13 s (bands at 10 k-points) and 15 s (bands at 15 k-points) on 4 vCPUs (AMD EPYC).", "Our DFT code, HSE06 single point with band energies, 2 runs (8 atoms, 75 k-points): 96 s (bands at 5 k-points) and 2.2 min (bands at 3 k-points) on 16 vCPUs.", "Our DFT code, HSE06 single point (8 atoms, 75 k-points): 1.9 min on 16 vCPUs (Intel Xeon).", "Our DFT code, r²SCAN single point with band energies (8 atoms, 100 k-points, bands at 4 k-points): 23 s on 4 vCPUs (Intel Xeon 6975P-C).", "Our DFT code, r²SCAN DFPT permittivity and Born charges with their ground state (8 atoms, 45 k-points): 7.6 min on 4 vCPUs (AMD EPYC 9R45).", "Our DFT code, r²SCAN DFPT Γ-point phonons with their ground state (8 atoms, 45 k-points): 41 min on 4 vCPUs (Intel Xeon 6975P-C).", "pydefect, finite-size charge corrections, 16 runs: 2 to 3 s each on 4 vCPUs, summing to 38 s.", "Our DFT code, DD-RSH-CAM single point of the perfect supercell for the step to the valence-band top (48 atoms, 1 k-point): 34 s on 16 vCPUs (Intel Xeon).", "Our DFT code, DD-RSH-CAM single point with band edges for the step to the valence-band top (8 atoms, 125 k-points): 70 s on 16 vCPUs (Intel Xeon).", "Its runs, timed or not, include those on the perfect crystal, and the semilocal search for the defect's structures."]}}